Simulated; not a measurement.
{"formula": "BiInTa2O8", "space_group": "P-1", "property": "large polarons", "method": {"name": "r²SCAN, by Fröhlich's model and Feynman's solution of it, from the band masses, the Born charges and the vibrations at Γ", "program": "dft", "known_error": "In our tests on six simple semiconductors and halides, the electrons' coupling lay within 20% of the value that follows from measurements in five (listed by Devreese, arXiv:cond-mat/0004497) and was half of it in CuCl (whose measured phonon we took from memory), and holes, edges of d or f bands and compounds of Pb, Bi or Po weren't tested."}, "notes": ["Spin–orbit coupling is left out. Where an edge is made of the levels of Bi or In or Ta, other than s levels, it can change that carrier's mass severalfold, and the other values change with the mass.", "Masses are in electron masses, at the polar phonons' energy from each band edge, and α is the Fröhlich coupling. The model leaves out short-range forces, which can trap a carrier whatever its α.", "Here k is in the reciprocal vectors of the cell that is given.", "The remaining notes are on the crystal's structure and ground state.", "With spin–orbit coupling a gap in r²SCAN is usually too narrow, so it needn't be nearer the real one than the gap without."], "structure": {"cell": {"a": 5.368, "b": 7.6, "c": 7.643, "alpha": 100.68, "beta": 91.41, "gamma": 91.85}, "sites": [["Bi", "2i", 0.2477, 0.12, 0.3693], ["In", "2i", 0.2186, 0.1818, 0.8665], ["Ta", "2i", 0.2519, 0.6791, 0.8255], ["Ta", "2i", 0.2788, 0.654, 0.3196], ["O", "2i", 0.0241, 0.8347, 0.3746], ["O", "2i", 0.0694, 0.4429, 0.2918], ["O", "2i", 0.0891, 0.906, 0.8213], ["O", "2i", 0.1317, 0.6782, 0.0596], ["O", "2i", 0.3647, 0.6714, 0.5643], ["O", "2i", 0.4114, 0.4376, 0.8009], ["O", "2i", 0.4313, 0.199, 0.1037], ["O", "2i", 0.4912, 0.8877, 0.3154]], "relaxed_in": "r²SCAN", "starting_structure": "a calculated one from the Alexandria database"}, "values": {"electron_frohlich_coupling": null, "electron_polaron_binding_meV": null, "electron_polaron_mass_m_e": null, "hole_frohlich_coupling": 5.69, "hole_polaron_binding_meV": null, "hole_polaron_mass_m_e": null, "mean_longitudinal_polar_phonon_meV": 68}, "ground_state": {"method": "r²SCAN", "program": "dft", "energy_above_hull_meV_per_atom": 29, "magnetic_order": "none"}, "notes_on_the_results": {"notes": ["ε∞ is 5.25 and ε₀ is 38.7, and 1/ε∞ − 1/ε₀, as a mean over directions, is 0.164. The longitudinal polar modes that screen most lie between 35 and 95 meV.", "Electrons, at the zone-boundary point k = (0, 0.5, −0.5): the conductivity mass is 1.8, and α uses ⟨√m⟩² = 1.7. Summed over the polar modes, α is 3.10, and with a mean phonon of 68 meV the length √(ħ/2mω) is 5.8 Å. The polaron is bound by 221 meV, and its mass is 4.2. With the band's anisotropy, the coupling adds to the polaron's mass, to first order, as α = 3.89 would in a round band. By direction and band, the masses run from about 0.89 to 17 or more, so one mass stands for them only roughly. So heavy a carrier, with so short a length, may really be a small polaron, which this model doesn't describe. Many carriers would lie further from the edge than the band was followed, so the conductivity mass and the polaron's mass are rough. The band is no ellipsoid, and by a rough estimate its warping could change the polaron's mass by over a fifth. None of these numbers for the electrons counts as a value, since in some directions their band turns back short of the energy at which its mass is fitted, so that the fitted masses jump from one direction to the next, and since in r²SCAN another valley at a point near k = (0.4, 0.17, 0.21), or a flat stretch of the band, lies within 0.05 eV of their edge, and the model leaves that out.", "Holes, at a point near k = (−0.34, 0.01, 0.09): the conductivity mass is 6.0, and α uses ⟨√m⟩² = 5.6. Summed over the polar modes, α is 5.69, and with a mean phonon of 68 meV the length √(ħ/2mω) is 3.2 Å. The polaron is bound by 428 meV, and its mass is 44. With the band's anisotropy, the coupling adds to the polaron's mass, to first order, as α = 6.64 would in a round band. By direction and band, the masses run from about 2.6 to 21 or more, so one mass stands for them only roughly. The polaron's binding and mass count as no value, since so strongly coupled a carrier may well trap itself and hop, which a large polaron's model doesn't describe. Many carriers would lie further from the edge than the band was followed, so the conductivity mass and the polaron's mass are rough. At 0.63 Å⁻¹ from this edge the band is still within 0.03 eV of it, so these carriers' values are rough.", "Each band within 0.12 eV of an edge is calculated out to 0.4 Å⁻¹ from it, and interpolated smoothly between the calculated directions. The conductivity mass is from the carriers' mean squared speed in those bands, by Boltzmann's weights. Their kT is set to two fifths of the phonons' energy, so that a parabolic band's current would be carried at that energy.", "For the coupling and the range of masses, a band is taken as a parabola in each direction, which understates α and the polaron's mass where it flattens further out. Where it doesn't reach the phonons' energy, the parabola is fitted where it comes nearest to that, and is rough. In the coupling, a split-off band counts by its Boltzmann factor at 300 K, or is left out if it's over 0.04 eV away and flat in some direction. A polaron's mass is the conductivity mass times the factor that Feynman's whole solution gives for the ellipsoid that best fits its band.", "The remaining notes are on the crystal's structure and ground state.", "Without spin–orbit coupling, a wide gap in r²SCAN of an oxide of Bi is typically within about 10% of the measured edge of absorption."]}, "run_times": {"this_property": ["r²SCAN DFPT Γ-point phonons, permittivity and Born charges with their ground state (24 atoms, 36 k-points, further k-points of its own for the field's response): 1.9 min on 16 vCPUs (Intel Xeon).", "r²SCAN single point with band energies, 6 runs (24 atoms, 36 k-points): from 9 s (bands at 15 k-points) to 26 s (bands at 393 k-points) on 16 vCPUs, summing to 95 s.", "r²SCAN single point with band energies (24 atoms, 36 k-points, bands at 1 k-point): 23 s on 4 vCPUs (Intel Xeon).", "Together these used 58 vCPU-minutes."]}}